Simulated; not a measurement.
{"formula": "Ca2NiAgN", "space_group": "P4/mmm", "property": "plasma frequency and Fermi velocity", "method": {"name": "r²SCAN", "program": "The DFT code and BoltzTraP2 26.3.1", "known_error": "In our tests on 28 metals, its plasma frequencies missed the measured ones by 13% in the median and were mostly too high, most of all in the magnets Fe and FeSn, at 1.7 and 2.6 times the measured."}, "notes": ["BoltzTraP2 interpolated the bands from 728 irreducible k-points. The sums over the Fermi surface are at 300 K, without spin–orbit coupling. The plasma frequency is Drude's, unscreened. All electrons are taken to have one mean free path λ, which isn't calculated. Correlations that make electrons heavier are left out.", "These are the figures of the magnetic order that is given, and can change much with that order."], "caution": "The crystal's structure or ground state is in some doubt; see the notes after the results.", "structure": {"cell": {"a": 5.013, "c": 3.608}, "sites": [["Ca", "2e", 0, 0.5, 0.5], ["Ni", "1a", 0, 0, 0], ["Ag", "1c", 0.5, 0.5, 0], ["N", "1b", 0, 0, 0.5]], "relaxed_in": "r²SCAN", "starting_structure": "a calculated one from the Alexandria database"}, "values": {"plasma_frequency_eV": 3.25, "rms_fermi_velocity_1e5_m_per_s": 4.6, "resistivity_times_mean_free_path_1e-16_ohm_m2": 22.6, "lowest_plasma_frequency_eV": 2.56, "highest_plasma_frequency_eV": 4.32, "resistivity_times_mean_free_path_along_best_axis_1e-16_ohm_m2": 14.2, "resistivity_times_mean_free_path_along_worst_axis_1e-16_ohm_m2": 31.9}, "ground_state": {"method": "r²SCAN", "program": "dft", "energy_above_hull_meV_per_atom": 35, "magnetic_order": "antiferromagnetic"}, "notes_on_the_results": {"notes": ["The plasma frequency is 2.56 eV in the ab plane and 4.32 along c, with a root mean square of 3.25. On their own k-mesh, these sums have 0.35 states per eV and atom at the Fermi level.", "The resistivity times λ is 31.9 × 10⁻¹⁶ Ω m² in the ab plane and 14.2 along c, with a harmonic mean of 22.6.", "The remaining notes are on the crystal's structure and ground state.", "DFT often gives a metal weak moments that the real one lacks, so this one's may not be real."]}, "run_times": {"this_property": ["r²SCAN single point with band energies, 8 runs (10 atoms, 450 k-points, spin-polarised): from 19 s (bands at 54 k-points) to 33 s (bands at 320 k-points) on 16 vCPUs (AMD EPYC), summing to 3.4 min.", "BoltzTraP2, band interpolation and Boltzmann transport, 4 runs (10 atoms): from 4 s (14 bands, 54 irreducible k-points) to 10 s (14 bands, 728 irreducible k-points) on 4 vCPUs (AMD EPYC), summing to 24 s.", "Together these used 55 vCPU-minutes."]}}